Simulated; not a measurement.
{"material": "amorphous Sb₃₂Ge₇Se₆₁", "nominal_atomic_percent": {"Ge": 7.0, "Sb": 32.0, "Se": 61.0}, "how_its_cells_were_made": "A learned potential (a NEP) cooled 6 melts of about 100 atoms (starting temperature 1200 K) at 0.7 K/ps, under 0.3 GPa, and another, PET-MAD, annealed them. VASP, in r²SCAN+rVV10 without spin, then relaxed each glass's atoms and volume at 0 K. The melts were cooled under a load, which was chosen to bring six trial glasses near their measured densities. So fast a quench leaves more disorder than a real glass has, and the composition may really crystallise or unmix.", "cell": "Number 6 of 6. One cell's values scatter about the glass's.", "atoms_in_the_cell": {"Ge": 7, "Sb": 32, "Se": 61}, "structure": {"method": "A learned potential's quench, last relaxed in r²SCAN+rVV10 by our DFT code.", "cubic_cell_side_angstrom": 14.451, "positions_angstrom": {"Ge": [[8.29, 4.25, 6.62], [10.72, 3.93, 9.71], [1.05, 1.57, 5.88], [6.28, 9.28, 10.69], [10.8, 3.56, 1.11], [0.96, 6.94, 3.16], [4.63, 2.52, 0.17]], "Sb": [[9.24, 11.04, 7.99], [1.54, 0.1, 13.4], [12.69, 10.54, 5.13], [6.19, 3.26, 10.99], [14.05, 2.61, 1.95], [4.51, 14.4, 4.45], [4.03, 5.35, 2.11], [14.38, 11.61, 8.77], [6.87, 14.09, 10.23], [11.08, 12.77, 10.97], [1.84, 10.38, 1.18], [5.49, 6.94, 13.22], [13.17, 0.73, 8.63], [12.04, 7.09, 2.58], [1.62, 3.89, 8.68], [4.94, 11.14, 6.09], [2.88, 14.36, 8.55], [4.85, 13.01, 14.35], [2.3, 7.59, 8.48], [10.02, 1.92, 12.7], [13.0, 9.41, 13.25], [8.02, 8.18, 5.84], [8.09, 5.86, 2.72], [8.87, 10.36, 13.5], [6.6, 9.61, 2.37], [13.74, 6.54, 10.64], [8.27, 1.74, 3.82], [11.68, 14.29, 4.8], [13.03, 12.34, 1.65], [4.78, 5.56, 6.26], [2.14, 10.88, 11.81], [2.75, 4.89, 12.34]], "Se": [[10.79, 12.79, 2.9], [13.63, 2.65, 6.85], [14.44, 11.99, 3.81], [1.29, 13.74, 6.57], [0.19, 12.44, 12.85], [4.01, 11.95, 3.74], [10.16, 5.82, 0.81], [12.24, 3.21, 13.75], [2.71, 8.5, 2.73], [11.86, 9.34, 1.23], [13.81, 7.64, 4.68], [5.69, 6.7, 4.02], [9.57, 5.53, 5.08], [11.89, 5.81, 8.94], [10.24, 8.84, 6.99], [3.95, 7.98, 6.52], [9.28, 0.24, 5.66], [4.02, 8.74, 10.83], [0.93, 1.07, 3.61], [4.22, 10.43, 0.12], [0.08, 9.7, 10.54], [6.22, 4.47, 13.77], [3.62, 2.65, 11.35], [2.4, 3.74, 0.26], [12.32, 2.34, 10.5], [6.2, 1.67, 8.84], [2.21, 5.09, 3.96], [2.76, 13.88, 1.18], [6.8, 11.15, 12.12], [11.82, 12.48, 6.73], [13.54, 0.35, 0.68], [0.69, 5.85, 7.28], [11.78, 3.02, 3.23], [6.93, 5.65, 7.93], [6.69, 2.86, 5.56], [7.27, 7.77, 0.53], [0.32, 4.28, 11.59], [3.63, 5.51, 9.35], [9.34, 4.24, 11.62], [5.08, 3.07, 2.56], [10.12, 12.7, 13.37], [8.91, 2.23, 0.62], [7.07, 1.16, 12.38], [14.12, 6.18, 1.31], [0.86, 0.79, 10.06], [6.63, 14.35, 2.95], [10.54, 10.37, 10.18], [7.38, 7.31, 11.44], [3.74, 13.51, 12.07], [14.44, 9.82, 6.92], [9.42, 14.15, 9.53], [5.5, 13.59, 6.78], [3.05, 2.51, 6.74], [1.11, 8.76, 13.66], [9.8, 2.84, 7.82], [2.54, 11.69, 9.04], [12.16, 7.05, 12.64], [8.88, 8.36, 3.29], [7.37, 10.78, 5.16], [7.99, 11.47, 1.22], [6.8, 9.87, 8.46]]}}, "density": {"method": "The volume that VASP's r²SCAN+rVV10 gave after the learned potential's quench.", "known_error": "It was about 4% under the measured density in 32 chalcogenide glasses and films.", "g_per_cm3": 5.07}, "thermal_conductivity": {"method": "Calculated by the harmonic theory of Allen and Feldman, in r²SCAN+rVV10 without spin, by our plane-wave PAW DFT code. That relaxed the cell's atoms again at its volume, to 0.003 eV/Å, and found its force constants by perturbation theory, at 300 eV and Γ. They were interpolated to 4×4×4 wavevectors, with the long-ranged forces of the Born charges. A mode's diffusivity sums its couplings to the others by the heat flux, and we gave that sum's delta function a Gaussian's standard deviation of 0.35 meV, which is four spacings of the lower half of the modes. The modes have Bose–Einstein statistics, and the structure is frozen at every temperature. Anharmonicity, the long free paths of sound waves, any electrons' heat and a film's interfaces are left out.", "known_error": "It usually reads low, and it failed its check on changes. For about 35 chalcogenide glasses and films at room temperature, it gave a median of about 0.75 of the measured value, and 0.6 to 1.15 for eight in ten. Most bulk selenides read about 0.7, as did Ge₂Sb₂Te₅, the best-measured film, while one laboratory's films and two Te-rich glasses mostly read high. It followed the changes among bulk Ge–Ga–Se glasses, but among like tellurides it did worse than assuming none. Other temperatures are unchecked, and many such glasses soften or crystallise below 600 K.", "at_300_k_w_per_m_k": 0.17, "along_x_y_and_z_at_300_k_w_per_m_k": [0.152, 0.16, 0.199], "by_temperature_w_per_m_k": {"100 K": 0.151, "150 K": 0.162, "200 K": 0.167, "250 K": 0.169, "300 K": 0.17, "400 K": 0.172, "500 K": 0.172, "600 K": 0.173}}, "dielectric_response": {"method": "Perturbation theory in r²SCAN+rVV10 by our DFT code, on one shifted k-point, with the ions' part from the harmonic modes at Γ. One soft mode can dominate that part in a cell.", "known_error": "These weren't checked against measurements, and defect levels in a quenched cell's gap can inflate them. In 99 chalcogenide cells the electronic constant was a median 6% above that of a method in VASP, and the static one 9%.", "electronic_dielectric_constant": 9.54, "static_dielectric_constant": 25.7, "mean_born_charges_e": {"Ge": 2.7, "Sb": 3.23, "Se": -2.0}}, "run_times": ["r²SCAN+rVV10 relaxation, perturbation theory with a field and Allen–Feldman sums in our DFT code (100 atoms): 1,090 s on 16 vCPUs (AMD EPYC)."]}